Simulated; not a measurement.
{"material": "amorphous La₅₀Hf₄₀Pb₁₀ oxide", "nominal_atomic_percent": {"Hf": 15.09, "La": 18.87, "O": 62.26, "Pb": 3.77}, "how_its_cells_were_made": "The learned potential PET-MAD-S 1.6 cooled 6 melts of about 99 atoms (starting temperature 4300 to 4500 K) at 94 to 99 K/ps, with its pressure corrected to DFT's, to 45% of their starting temperature, and then to 300 K in a few ps. VASP, in r²SCAN+rVV10 without spin, then relaxed each glass's atoms and volume at 0 K. Springs kept the hot anions from pairing. So fast a quench leaves more disorder than a real glass has, and the composition may really crystallise or unmix.", "cell": "Number 1 of 6. One cell's values scatter about the glass's.", "atoms_in_the_cell": {"Hf": 15, "La": 18, "O": 61, "Pb": 4}, "structure": {"method": "A learned potential's quench, last relaxed in r²SCAN+rVV10 by our DFT code.", "cubic_cell_side_angstrom": 11.379, "positions_angstrom": {"Hf": [[4.39, 2.18, 0.44], [9.28, 9.61, 0.79], [2.15, 8.04, 8.06], [4.13, 7.66, 10.53], [4.49, 2.96, 6.3], [0.69, 1.35, 0.08], [10.01, 7.31, 9.82], [5.16, 7.04, 6.58], [9.69, 3.49, 3.85], [1.41, 10.11, 5.66], [8.54, 1.46, 0.24], [3.46, 8.04, 3.04], [9.98, 8.83, 6.33], [2.68, 5.6, 5.19], [6.84, 7.11, 0.66]], "La": [[6.84, 1.55, 3.17], [5.37, 10.41, 1.09], [7.01, 9.02, 8.51], [10.96, 7.28, 3.17], [10.46, 0.31, 3.12], [7.99, 0.76, 6.38], [10.37, 11.11, 9.05], [7.0, 8.54, 3.98], [0.64, 1.99, 6.39], [11.25, 5.7, 7.02], [5.69, 5.07, 3.03], [2.98, 11.32, 8.85], [9.43, 4.73, 0.55], [4.7, 10.7, 5.47], [2.67, 1.97, 3.36], [1.28, 8.85, 0.2], [6.19, 1.58, 9.21], [7.57, 4.88, 6.22]], "O": [[9.94, 1.43, 7.5], [2.37, 2.38, 11.06], [0.93, 11.28, 7.53], [4.19, 3.48, 1.97], [10.24, 0.06, 0.28], [6.46, 1.64, 0.72], [4.71, 4.97, 6.21], [6.92, 11.0, 4.58], [0.8, 5.98, 4.84], [7.52, 3.78, 4.07], [8.14, 6.57, 10.54], [4.89, 3.28, 10.22], [9.79, 4.33, 5.71], [4.84, 9.56, 3.4], [0.62, 3.66, 7.98], [2.69, 3.54, 5.3], [2.95, 9.58, 6.99], [1.17, 11.17, 10.39], [5.32, 6.1, 11.05], [6.78, 6.66, 7.72], [10.55, 2.38, 10.61], [3.5, 2.16, 7.8], [3.31, 5.83, 3.23], [2.86, 9.1, 9.72], [2.29, 0.47, 5.16], [9.25, 7.9, 4.8], [10.67, 9.52, 2.2], [10.57, 5.41, 9.82], [2.5, 6.57, 10.94], [2.19, 6.17, 7.2], [3.75, 7.39, 5.12], [0.48, 8.09, 9.3], [2.1, 9.23, 4.02], [9.11, 9.24, 10.12], [5.5, 7.28, 2.3], [10.45, 7.66, 0.44], [1.62, 7.4, 2.08], [6.48, 6.44, 4.93], [4.16, 0.77, 1.98], [8.17, 0.56, 9.8], [9.59, 7.38, 7.75], [5.99, 8.82, 6.25], [4.9, 1.79, 4.76], [10.28, 5.06, 2.71], [5.95, 8.71, 10.74], [7.82, 8.56, 1.67], [0.56, 8.37, 6.61], [1.01, 0.99, 1.95], [10.82, 10.41, 5.21], [3.61, 8.77, 0.95], [8.11, 11.2, 1.63], [8.8, 10.09, 7.32], [7.46, 5.47, 1.57], [0.04, 2.43, 4.12], [6.45, 2.8, 7.03], [4.22, 7.4, 8.44], [5.84, 11.18, 7.69], [8.89, 1.55, 4.42], [9.23, 2.52, 1.91], [8.05, 3.27, 10.66], [4.56, 0.41, 10.58]], "Pb": [[9.7, 3.4, 8.81], [6.52, 4.94, 9.58], [2.07, 5.28, 1.34], [2.63, 4.02, 9.24]]}}, "density": {"method": "The volume that VASP's r²SCAN+rVV10 gave after the learned potential's quench.", "known_error": "It was 4% from the measured density (root mean square) in 45 oxide glasses and dense films.", "g_per_cm3": 7.87}, "thermal_conductivity": {"method": "Calculated by the harmonic theory of Allen and Feldman, in r²SCAN+rVV10 without spin, by our plane-wave PAW DFT code. That relaxed the cell's atoms again at its volume, to 0.003 eV/Å, and found its force constants by perturbation theory, at 500 eV and Γ. They were interpolated to 4×4×4 wavevectors, with the long-ranged forces of the Born charges. A mode's diffusivity sums its couplings to the others by the heat flux, and we gave that sum's delta function a Gaussian's standard deviation of 0.9 meV, which is four spacings of the lower half of the modes. The modes have Bose–Einstein statistics, and the structure is frozen at every temperature. Anharmonicity, the long free paths of sound waves, any electrons' heat and a film's interfaces are left out.", "known_error": "It usually reads low, and it failed its check on films. For about 55 bulk oxide glasses at room temperature, it gave a median 0.8 of the measured value, and 0.65 to 1.1 for eight in ten. About a quarter of those were measured as diffusivities, which we multiplied by our own heat capacities. For 19 oxide and nitride films the median was 0.8 too, but that range was 0.5 to 1.6, and it predicted the changes between one laboratory's films no better than assuming none. In–Zn and In–Ga–Zn oxides read 0.45 to 0.75, and no oxide of Hf or Zr could be checked. Other temperatures are nearly unchecked, and the cold values can be much lower still, as Si₃N₄'s was at 100 K.", "at_300_k_w_per_m_k": 0.759, "along_x_y_and_z_at_300_k_w_per_m_k": [0.737, 0.752, 0.788], "by_temperature_w_per_m_k": {"100 K": 0.43, "150 K": 0.564, "200 K": 0.656, "250 K": 0.717, "300 K": 0.759, "400 K": 0.808, "500 K": 0.834, "600 K": 0.849}}, "dielectric_response": {"method": "Perturbation theory in r²SCAN+rVV10 by our DFT code, on a shifted 2×2×2 mesh, with the ions' part from the harmonic modes at Γ. One soft mode can dominate that part in a cell.", "known_error": "These weren't themselves checked against measurements. In 356 oxide cells both constants were a median 2% above those of a method in VASP, whose static constant erred by about 25% against measured oxides. That one was 1.6 to 1.8 times too high for five of nine films with much La or Zr, and only 0.4 to 0.6 of the four highest measured constants, those of Nb₂O₅, SrTa₂O₆, LaLuO₃ and a bismuth borate.", "electronic_dielectric_constant": 4.5, "static_dielectric_constant": 36.7, "mean_born_charges_e": {"Hf": 4.85, "La": 4.22, "O": -2.64, "Pb": 3.03}}, "run_times": ["r²SCAN+rVV10 relaxation, perturbation theory with a field and Allen–Feldman sums in our DFT code (98 atoms): 947 s on 16 vCPUs (AMD EPYC)."]}